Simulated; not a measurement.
{"property": "core-level binding energies and their shifts (XPS)", "surface": "Mo(110), with half a layer of O in threefold hollows (2×1)", "species": "HF (hydrogen fluoride), adsorbed whole. Its F is bonded to 1 Mo of the surface. It donates 1 hydrogen bond.", "structure_from": "r²SCAN+rVV10 in our DFT code relaxed it, after a search with a learned potential. It's the lowest structure found in which the adsorbate stays whole, but the search also met a lower product of a reaction. In that functional it lies at -0.51 eV from the clean slab and the free adsorbate.", "series": ["Core levels after adsorption of the hydrides of C, N, O and F on Mo(110), with half a layer of O in threefold hollows (2×1), changing the element", "Core levels after adsorption of the hydrogen halides on Mo(110), with half a layer of O in threefold hollows (2×1), changing the halogen", "Core levels after adsorption of fluorinating gases on Mo(110), with half a layer of O in threefold hollows (2×1), changing the gas", "Core levels after adsorption of HF on metals with adsorbed O, changing the metal, with its usual cover of O", "Core levels after adsorption of HF on the metals, nitrides and oxides that meet in selective deposition, changing the surface"], "slab": "The slab was cut from the bulk crystal, with 4 atomic layers. The lowest 2 are held at the bulk's places. Here its cell has 64 Mo, 8 O, F and H in all, on 1.12 nm², which makes 0.89 of the added species per nm². The pattern of O is borrowed from W(110).", "definition": "A binding energy is the energy that takes one electron out of that atom's core shell, with the other electrons relaxed and the nuclei held, as in the main line of an X-ray photoelectron spectrum (XPS). It counts from the Fermi level. For a shift from a gas, the clean face's work function is added. A shift is this line less the other, so that a positive one is a higher binding energy. Its initial-state part is the change in the depth of the shell's Kohn–Sham level without a hole, and its final-state part is the rest, which is negative where the hole is better screened. Satellites, multiplets and vibrations are left out.", "method": "Plane-wave PAW DFT in VASP 6.6.1, in r²SCAN, RPBE and PBEsol, all on that one structure, with a cutoff of 450 eV, real-space projectors, Gaussian smearing of 0.15 eV, a Γ-centred 3×3 mesh, and the Coulomb kernel cut off across the vacuum. The PAW files are Mo_sv, O, F and H. Each energy is the difference of two self-consistent total energies, with and without the hole (ΔSCF). The hole is spherical and has no spin, and the rest of the core is frozen. The runs have no spin. The electron goes to the Fermi level. Our own classical correction, for a charge and its mirror image with the calculated dipole, takes out the repulsion of the hole's periodic images. Charges are Bader's, from critic2, and count the hole's own. They're only a rough guide to a shift, since a hole makes its atom's basin swell, and the border between two atoms of one element moves easily. So a species' gain of Bader electrons overstates what the hole draws from the slab, most of all where its atom is bonded to the surface. A bond here is a distance within about 0.4 Å of the sum of two covalent radii.", "scale": "The calculation gives only differences, so each functional is made to match one measured line of each element, which no shift depends on: F 1s at 694.31 eV in HF gas (as given by Beach, 1985); Mo 3d5/2 at 227.9 eV from the Fermi level in molybdenum (as given by the X-Ray Data Booklet).", "known_errors": "Our lab check was on faces of metals, clean and with atoms or small molecules. r²SCAN missed 19 measured shifts of the substrate's own top atoms by 0.07 eV on average, or 20% of their mean size (RPBE by 0.06 eV and PBEsol by 0.06 eV), and by 0.1 at most, and had the right sign in 15 of the 15 of 0.2 eV or more. It missed 34 binding energies by 0.20 eV on average, or 0.05% (RPBE by 0.26 eV and PBEsol by 0.27 eV), and by 0.7 at most. In a change of those from one species or surface to another it missed by 0.29 eV, or 23% of the changes' mean size. That met our own marks. It had no case like this one, with such a species on this sort of substrate, so these values' errors may be larger. On the molecules by which we chose the PAW files, r²SCAN's shifts differed on average from those of all-electron PySCF, whose whole core relaxes, by 0.03 eV for F (3%; 8 molecules; 0.01 eV in the final-state part alone) and 0.17 eV for Mo (3%; 4 molecules; 0.04 eV in the final-state part alone). In tests on Al, Cu or Ru, a line moved by 0.02 eV on average and 0.07 at most with the holes twice as far apart, at the same coverage (6 holes, in PBEsol); by 0.01 eV on average and 0.02 at most with a finer k-mesh (6 holes, in PBEsol); by 0.04 eV on average and 0.14 at most with a cutoff of 600 eV and exact projectors (6 holes, in r²SCAN). At the top of a tall species the holes' distance moved one by 0.11 eV. No thicker slab of a metal was tested. No shift of a surface species from a free molecule was checked against measurements, and such a one also has the error of the face's vacuum level. The lines are for this coverage, and include the field of the species in the other cells. In three PBEsol tests outside metals, a quarter of the coverage moved a line by 0.14 to 0.37 eV, or 14 to 27% of the species' change to the vacuum level. A line also depends on its structure: bonds 0.02 Å shorter moved one molecule's Hf 4f by 0.22 eV.", "substrate": {"about": "Its own lines are of a hole in a supercell of 64 atoms of the bulk crystal, at the slab's calculated lattice. The scales' crystals have lattices of their own, so even a pure metal's line can differ a little from the one that sets its scale.", "binding_energy_eV": {"Mo 3d5/2": {"r²SCAN": 227.9, "RPBE": 227.9, "PBEsol": 227.9}}, "clean_face's_work_function_eV": {"r²SCAN": 5.09, "RPBE": 4.9, "PBEsol": 5.16}, "work_function_with_the_species_in_r²SCAN_eV": 5.07}, "lines": [{"line": "F 1s", "atom": "F1", "which_is": "F in HF, bonded to H, and to Mo of the surface", "atoms_like_it_with_itself": 1, "bond_lengths_ang": {"H": [0.98], "surface Mo": [2.39]}, "hydrogen_bonds": ["donated to O, 1.53 Å from the H"], "height_over_the_clean_face's_outermost_heavy_atom_ang": 1.2, "binding_energy_eV": {"r²SCAN": 686.08, "RPBE": 686.02, "PBEsol": 685.97}, "shifts": [{"from": "free HF's F bonded to H", "eV": {"r²SCAN": -3.13, "RPBE": -3.38, "PBEsol": -3.19}, "initial-state_part_in_r²SCAN_eV": 0.98, "final-state_part_in_r²SCAN_eV": -4.11}], "in_r²SCAN": {"bader_charge_without_and_with_the_hole_e": [-0.8, -0.07], "species'_gain_of_bader_electrons_with_the_hole": 0.26, "correction_for_the_hole's_images_already_included_eV": -0.04}}, {"line": "Mo 3d5/2", "atom": "Mo2", "which_is": "surface Mo bonded to O and 10 Mo, and to F of the species", "atoms_like_it_with_itself": 1, "bond_lengths_ang": {"O": [2.15], "Mo": "2.58 to 3.21", "species F": [2.39]}, "height_over_the_clean_face's_outermost_heavy_atom_ang": -1.1, "binding_energy_eV": {"r²SCAN": 228.07, "RPBE": 228.03, "PBEsol": 228.04}, "shifts": [{"from": "the substrate's own line", "eV": {"r²SCAN": 0.18, "RPBE": 0.13, "PBEsol": 0.14}, "initial-state_part_in_r²SCAN_eV": 0.33, "final-state_part_in_r²SCAN_eV": -0.15}], "in_r²SCAN": {"bader_charge_without_and_with_the_hole_e": [0.41, -0.01], "correction_for_the_hole's_images_already_included_eV": 0.0}}], "agreement_of_the_functionals": {"shifts_whose_sign_they_agree_on": 2, "shifts_whose_sign_they_disagree_on": 0, "their_mean_span": "0.15 eV, or 9% of the shifts' mean size"}, "clean_face's_top_atoms'_binding_energies_in_r²SCAN_eV": ["Mo bonded to 2 O and 10 Mo, 1.1 Å deep: 228.29", "Mo bonded to O and 10 Mo, 1.2 Å deep: 228.05", "Mo bonded to 14 Mo, 3.4 Å deep: 228.01"], "structure": {"about": "In Å, with z along the outward normal. The atoms with lines are numbered, and the rest of the species and the slab's nearest atoms follow.", "cell_ang": [[10.891, 0.0, 0.0], [-3.63, 10.268, 0.0], [0.0, 0.0, 20.0]], "atoms": ["F1 0.00 0.00 0.00", "Mo2 0.21 0.14 -2.38", "H 0.84 0.51 -0.10", "O 1.76 1.05 -1.19", "Mo -2.37 0.06 -2.37", "Mo -0.57 -1.17 -4.62", "Mo 1.15 -2.41 -2.43", "Mo 1.26 1.39 -4.57", "Mo -0.66 2.74 -2.44", "Mo 3.10 0.07 -2.36", "O 2.56 -1.56 -1.24", "Mo -1.47 1.39 -4.62", "Mo -1.45 -2.51 -2.37", "Mo 2.20 2.65 -2.37", "Mo 2.16 -1.17 -4.57", "O 0.75 3.57 -1.25", "O -2.88 -1.56 -1.25"]}, "run_times": ["the ground state of a slab in VASP, in PBEsol and then RPBE and then r²SCAN (74 atoms): 1,842 s on 16 vCPUs (AMD EPYC).", "a core hole of a slab in VASP, in PBEsol and then RPBE and then r²SCAN, 2 runs (74 atoms): 2,082 to 4,146 s each on 16 vCPUs (AMD EPYC, Intel Xeon)."]}